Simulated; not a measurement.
{"formula": "AgGaSe2", "space_group": "I-42d", "property": "vacancy", "of": {"defect": "Ga vacancy", "charge": 0}, "method": {"name": "r²SCAN supercell, relaxed in a fixed cell", "program": "dft", "known_error": "In 25 pure metals the vacancy's energy was 0.3 eV from the measured one on average and up to 1.1 eV off, and five vacancies other than O's in compounds with a gap were 0.2 to 1.1 eV too low; no alloy or metallic compound was checked, and of magnetic compounds only two oxides, whose O vacancies were 0.3 and 0.9 eV too high."}, "notes": ["It is in a supercell of 64 atoms that repeats every 12.0 Å.", "In the compound the chemical potential of Ga is at most its element's, and wherever it is lower, the vacancy costs less by as much.", "This functional tends to spread holes that may really be localised, with a distortion and a deep level, and no starting structure was made to localise a single one.", "Only the neutral defect was calculated, though in a crystal with a gap a charged one may cost less.", "The remaining notes are on the crystal's structure and ground state.", "r²SCAN puts Cu's and Ag's filled d levels too high, so such a compound's gap is typically 0.6 to 1.1 eV too narrow, and can close."], "caution": "Some of these results are doubtful; see the notes after them.", "values": {"formation_energy_with_its_atom_put_in_its_element_eV": 3.85, "the_same_with_no_atom_moved_eV": 4.39, "element_as": "α-Ga (space group Cmce)", "change_of_net_moment_muB": null}, "structure": {"cell": {"a": 6.016, "c": 10.995}, "sites": [["Ag", "4a", 0, 0, 0], ["Ga", "4b", 0, 0, 0.5], ["Se", "8d", 0.2823, 0.25, 0.125]], "relaxed_in": "r²SCAN", "starting_structure": "a measured one from the Crystallography Open Database"}, "ground_state": {"method": "r²SCAN", "program": "dft", "energy_above_hull_meV_per_atom": 0, "magnetic_order": "none"}, "notes_on_the_results": {"notes": ["Relaxing moves the nearest atoms: 4 Se by 0.22 Å inwards.", "It has no moment in this cell, where both spins share an odd number of electrons equally, though a lone vacancy would have at least one unpaired. The crystal's gap in r²SCAN is 0.84 eV, and the vacancy leaves 3.0 holes in the valence band or near it. Electrons or holes crowd the band of so small a cell, and an estimate of that, 0.09 eV, has been taken off the energy.", "A learned potential (PET-OMat) gave DFT its first guess. It also pushed the atoms around this vacancy to look for other minima, and the lowest that it reached in that way led DFT to a higher form. Three further starting structures for DFT had a new bond between two of the vacancy's anions, or one anion moved into the empty site. Those gave no clearly lower form. Also relaxed: the same site from a pushed guess, 0.07 eV higher (its largest move is Se's 0.77 Å and its shortest new contact is Se–Se at 2.45 Å); the same site from a starting structure with bonded anions, 0.38 eV higher (its largest move is Se's 1.31 Å and its shortest new contact is Se–Se at 2.42 Å). A hybrid might put the form with bonded anions lowest, since a functional without exact exchange favours holes that are spread out. HSE with 34.5% exact exchange and spin–orbit coupling puts the Te–Te pair of CdTe's Cd vacancy 0.52 eV under the tetrahedral form (Kavanagh et al., arXiv:2103.00984)."]}, "run_times": {"this_property": ["The learned potential PET-OMat, relaxations of a supercell with a vacancy (63 atoms, 1 defect position): 34 s on 16 vCPUs (AMD EPYC).", "r²SCAN relaxation in a fixed cell, 10 runs (2×2×2 k-mesh): from 41 s (64 atoms, 5 steps) to 1.9 min (63 atoms, 12 steps) on 16 vCPUs (AMD EPYC), summing to 12 min.", "r²SCAN single point, 13 runs (63 atoms): from 20 s (2×2×2 k-mesh) to 2.8 min (3×3×3 k-mesh, spin-polarised) on 16 vCPUs (AMD EPYC), summing to 15 min.", "r²SCAN single point (8 atoms, 4×4×4 k-mesh): 5 s on 4 vCPUs (Intel Xeon Platinum 8559C).", "Together these used 7.3 vCPU-hours.", "Its runs, timed or not, include those on the perfect crystal, but not any shared ones behind its element's energy."]}}